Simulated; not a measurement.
{"property": "binding energies and charge levels of a defect pair", "host": "4H-SiC", "formula": "SiC", "space_group": "P6_3mc", "defect": "O on a site of C next to an interstitial N", "symbol": "O_C–N_i", "method": "The defects' values and the gaps are calculated by DFT, and not measured. The main ones are the hybrid HSE06's, with r²SCAN's beside them where those were obtained. The program is the DFT code, a plane-wave PAW code, at 420 eV, with one mean-value k-point in each supercell. In every functional the cell is held at r²SCAN's lattice, and the host's sites and the distances between them are r²SCAN's. At each charge r²SCAN relaxed many starts in the small cell (sites, bonds made or broken, spins and random moves), and the best of those in the main cell. HSE06 then relaxed the best few at the charges that might be stable, with further starts where a carrier might settle on one atom. In the main cell the lowest states' energies add r²SCAN's change from that k-point to a 2×2×2 mesh. Charged cells have Kumagai and Oba's correction (Phys. Rev. B 89, 195205), by our own code, with the static permittivity. Band edges are the perfect crystal's in the same functional, a hybrid's from a coarse mesh plus r²SCAN's change to a fine one, and they aren't shifted to the measured gap. As a check of the size, r²SCAN's lowest structures were relaxed again in the large cell. There is no spin–orbit coupling, dispersion term or vibrational energy. Each run's spin is collinear and fixed. Open shells with no net spin were tried only on dangling bonds in a covalent crystal, or where some moments had turned over by themselves. Holes on separate anions were mostly tried only with parallel spins, so their net spin is undecided.", "known_error": "Against 60 measured levels of pairs, most of them in Si and none a deep one in an oxide, this method's HSE06 missed by 0.09 eV on average and by at most 0.42, so close levels or spins may be in the wrong order, and 14 of the 60 came out metastable or at or beyond a band's edge. Against 18 measured binding energies HSE06 missed by 0.21 eV on average and by at most 0.74, nearly always binding too strongly. Other functionals' values weren't checked against measurements. Levels in wide-gap oxides and nitrides are probably less sure, since they move with the share of exact exchange. The large cell moved about 95% of r²SCAN's levels and bindings by 0.09 eV or less, though it tends to move a layered host's further. Searching 61 defects again, with three times the random moves, found a lower state in HSE06 for 5 of them, by 0.2 to 0.5 eV, and at 7 of 183 stable charges.", "definitions": "The two parts are nearest neighbours of their kinds of site, and an interstitial lies beside its partner or on an atom beside it. A binding energy is the separate parts' energy less the pair's, so it's positive where they attract. At a fixed charge the parts share it in the cheapest way that their counted states allow, which may leave a hole (h⁺) or an electron (e⁻) to the crystal. At a given Fermi level each has its own stable charge, and electrons come and go at that level. A neutral defect is the lowest of its neutral state and its charged ones with their carriers given to the crystal, at the band's edge or self-trapped. Each charge has the lowest sites, shape and spin that were found for it, so a level may join states on unlike sites. Levels are thermodynamic. Stable charges, structures and unlabelled values are HSE06's. A level at or just beyond an edge is of a localised state, and may lie inside the real gap, above all where HSE06's is too narrow. Another functional's values are for the same charges, from its own valence band, and may lie outside its own gap. They're left out where no such state was obtained in it, or its lowest isn't counted. A state isn't counted if a carrier has over 30% of its weight spread on the far half of the atoms, so shallow, hydrogen-like levels are missing, and such a donor or acceptor shows as charged across the gap. Nor is one in which the host breaks down at an extreme charge, by joining its anions with more holes than the parts bring or by further atoms leaving their sites, though most that have a milder charge's shape do count, as do most pairs with v_O at +2. Such states weren't searched in full. A state's energy is its cell's less the perfect cell's, with its electrons exchanged at the valence band's top and no reservoir for its atoms. Its nearest atoms are in Å from its middle. An atom's moment is the spin in its share of the cell, which can be a neighbour's dangling bond's. A small v is a vacancy.", "notes_with_values_in_HSE06_unless_they_name_another_method": ["Some of these results are doubtful; see the notes after them."], "band_gap_eV": {"HSE06": 3.14, "r2SCAN": 2.6}, "binding_energies": {"at_fixed_charge": [{"reaction": "O_C(+2) + N_i(-1) → O_C–N_i(+1)", "binding_eV": {"HSE06": 2.95, "r2SCAN": 2.9, "r2SCAN_in_the_large_cell": 2.82}}, {"reaction": "O_C(+1) + N_i(-1) → O_C–N_i(0)", "binding_eV": {"HSE06": 2.91, "r2SCAN": 3.06, "r2SCAN_in_the_large_cell": 2.95}}], "by_fermi_level_in_HSE06": [{"fermi_level": "the valence band's top", "reaction": "O_C(+2) + N_i(+2) + 3 e⁻ → O_C–N_i(+1)", "binding_eV": {"HSE06": -0.18}}, {"fermi_level": "mid-gap", "reaction": "O_C(+2) + N_i(0) + e⁻ → O_C–N_i(+1)", "doubt": "Undecided, since in HSE06 it would move by +0.3 eV with the rearranged states that aren't counted.", "binding_eV": {"HSE06": 2.47}}, {"fermi_level": "the conduction band's bottom", "reaction": "O_C(0) + N_i(-1) → O_C–N_i(0) + e⁻", "doubt": "Undecided, since in HSE06 it would move by +2.5 eV with the rearranged states that aren't counted.", "binding_eV": {"HSE06": 2.11}}], "between_neutral_defects_in_HSE06": {"binding_eV": {"HSE06": 3.2}, "with_their_carriers_in_the_crystal": []}}, "stable_charges_in_HSE06": [1, 0], "charge_transition_levels": [{"transition": "(+1/0)", "above_valence_band_eV": {"HSE06": 2.15, "r2SCAN": 1.53, "r2SCAN_in_the_large_cell": 1.56}, "below_conduction_band_in_HSE06_eV": 0.99}], "parts_alone": {"O_C": {"stable_charges_in_HSE06": [2, 1, 0], "charge_transition_levels": [{"transition": "(+2/+1)", "above_valence_band_eV": {"HSE06": 2.12, "r2SCAN": 1.69, "r2SCAN_in_the_large_cell": 1.68}, "below_conduction_band_in_HSE06_eV": 1.02}, {"transition": "(+1/0)", "above_valence_band_eV": {"HSE06": 2.33, "r2SCAN": 1.97, "r2SCAN_in_the_large_cell": 1.96}, "below_conduction_band_in_HSE06_eV": 0.81}]}, "N_i": {"stable_charges_in_HSE06": [2, 1, 0, -1], "charge_transition_levels": [{"transition": "(+2/+1)", "above_valence_band_eV": {"HSE06": 0.12, "r2SCAN": -0.16, "r2SCAN_in_the_large_cell": -0.16}, "below_conduction_band_in_HSE06_eV": 3.02}, {"transition": "(+1/0)", "above_valence_band_eV": {"HSE06": 0.96, "r2SCAN": 0.57, "r2SCAN_in_the_large_cell": 0.55}, "below_conduction_band_in_HSE06_eV": 2.18}, {"transition": "(0/-1)", "above_valence_band_eV": {"HSE06": 2.05, "r2SCAN": 1.71, "r2SCAN_in_the_large_cell": 1.68}, "below_conduction_band_in_HSE06_eV": 1.09}]}}, "states": [{"method": "HSE06, with r²SCAN's change to the finer mesh in its energy", "charge": 2, "stable_for_fermi_levels_eV": null, "net_spin_μB": 1, "structure": "One N lies between the sites, with 1 C at 1.38 Å and 2 Si at 1.67 to 1.99 Å. One O lies 0.60 Å from a 4-fold site of C, with 3 Si at 1.79 to 1.82 Å and 1 N at 2.30 Å. Those two atoms are 2.30 Å apart. Of the host's other atoms, these have drawn apart: Si–C from 1.89 to 2.62 Å. Its largest moments, in μB, are 0.47 on N and 0.18 on C.", "energy_eV": {"HSE06": -698.376}, "of_which_Kumagai_Oba_correction_eV": 0.763}, {"method": "HSE06, with r²SCAN's change to the finer mesh in its energy", "charge": 1, "stable_for_fermi_levels_eV": [0.0, 2.15], "net_spin_μB": 0, "structure": "One O lies 0.74 Å from a 4-fold site of C, with 1 N at 1.40 Å and 2 Si at 1.76 Å. One N lies 0.66 Å from a 4-fold site of C, with 1 O at 1.40 Å and 2 Si at 1.73 to 1.75 Å. Those two atoms are 1.40 Å apart.", "energy_eV": {"HSE06": -698.49}, "of_which_Kumagai_Oba_correction_eV": 0.225, "nearest_atoms": ["O 0.00 0.57 0.40", "N 0.00 -0.57 -0.40", "Si 0.00 -0.15 -2.08", "Si -0.01 -2.03 0.57", "Si 1.67 1.03 0.74", "Si -1.67 1.02 0.75", "C 0.00 -1.92 -2.60"], "next_state_found": {"method": "HSE06, with r²SCAN's change to the finer mesh in its energy", "higher_by_eV": {"HSE06": 0.07}, "net_spin_μB": 0, "structure": "One N lies between the sites, with 1 C at 1.47 Å and 2 Si at 1.62 to 1.84 Å. One O lies 0.66 Å from a 4-fold site of C, with 3 Si at 1.76 to 1.85 Å and 1 N at 2.27 Å. Those two atoms are 2.27 Å apart. Of the host's other atoms, these have drawn apart: Si–C from 1.89 to 2.59 Å."}}, {"method": "HSE06, with r²SCAN's change to the finer mesh in its energy", "charge": 0, "stable_for_fermi_levels_eV": [2.15, 3.14], "net_spin_μB": 1, "structure": "One O lies between the sites, with 2 Si at 1.59 to 1.69 Å and 1 N at 1.95 Å. One N lies 0.76 Å from a 4-fold site of C, with 3 Si at 1.75 to 1.97 Å and 1 O at 1.95 Å. Those two atoms are 1.95 Å apart. Its largest moments, in μB, are 0.63 on N and 0.22 on O.", "energy_eV": {"HSE06": -696.338}, "of_which_Kumagai_Oba_correction_eV": 0, "nearest_atoms": ["O -0.80 0.10 0.54", "N 0.80 -0.10 -0.54", "Si -1.71 -1.21 0.61", "Si 0.15 1.49 0.42", "Si 1.83 -1.15 0.39", "Si 0.25 -0.24 -2.20", "C -1.50 -1.23 2.46", "C -3.11 -0.28 -0.19", "C 0.18 1.55 2.34", "C -1.39 2.44 -0.20", "C 1.76 0.67 -2.78", "Si -2.93 1.51 0.43", "C 3.33 -0.24 -0.20", "Si 0.10 -0.25 2.92"], "next_state_found": {"method": "HSE06, with r²SCAN's change to the finer mesh in its energy", "higher_by_eV": {"HSE06": 0.04}, "net_spin_μB": 1, "structure": "One O lies between the sites, with 2 Si at 1.60 to 1.69 Å and 1 N at 1.93 Å. One N lies 0.79 Å from a 4-fold site of C, with 3 Si at 1.74 to 2.01 Å and 1 O at 1.93 Å. Those two atoms are 1.93 Å apart. Its largest moments, in μB, are 0.57 on N and 0.23 on O."}}], "search": {"charges_tried": [-1, 0, 1, 2, 3], "r2SCAN_relaxations_in_the_small_cell": 331, "r2SCAN_relaxations_in_the_main_cell": 31, "HSE06_relaxations": 12}, "host_crystal": {"lattice": "relaxed in r²SCAN", "primitive_cell_Å": ["3.0775 0.0000 0.0000", "-1.5388 2.6652 0.0000", "0.0000 0.0000 10.0765"], "atoms_Å": ["Si 0.0000 0.0000 10.0762", "Si 0.0000 0.0000 5.0380", "Si 0.0000 1.7768 2.5194", "Si 1.5388 0.8884 7.5577", "C 0.0000 0.0000 1.8885", "C 0.0000 0.0000 6.9268", "C 0.0000 1.7768 4.4143", "C 1.5388 0.8884 9.4526"], "static_permittivity_in_r2SCAN_xx_yy_zz": [9.7, 9.7, 10.4], "supercells": {"small": {"atoms": 96, "nearest_image_Å": 10.7}, "main": {"atoms": 160, "nearest_image_Å": 12.3, "matrix": [[0, 4, 0], [2, -1, -1], [-5, -2, 0]], "k_point": [0.188, 0.145, 0.25]}, "large": {"atoms": 320, "nearest_image_Å": 15.9}}}, "notes_on_the_results": {"notes_with_values_in_HSE06_unless_they_name_another_method": ["O_C–N_i(+1) is metastable: in r²SCAN the same atoms are 0.89 eV lower as another defect, which isn't counted and wasn't itself searched. There: One N lies on a 4-fold site of C, with 4 Si at 1.82 to 2.03 Å and 1 O at 2.26 Å. One O lies between the sites, with 1 C at 1.42 Å and 1 Si at 1.59 Å. Those two atoms are 2.26 Å apart. Of the host's other atoms, these have drawn apart: Si–C from 1.89 to 2.76 Å.", "O_C–N_i(0) is metastable: in r²SCAN the same atoms are 0.25 eV lower as another defect, which isn't counted and wasn't itself searched. There: One O lies between the sites, with 1 C at 1.42 Å and 2 Si at 1.62 to 2.07 Å. One N lies on a 4-fold site of C, with 4 Si at 1.81 to 1.95 Å and 1 O at 2.26 Å. Those two atoms are 2.26 Å apart. Of the host's other atoms, these have drawn apart: Si–C from 1.89 to 2.81 Å. Its largest moments, in μB, are 0.28 on Si.", "In HSE06, for Fermi levels from 1.41 to 3.14 eV, the atoms of O_C–N_i are lowest at the charge -1, by up to 2.46 eV, with an atom on or near another's site. That is taken as another defect and isn't counted, so the charges that are given as stable there are only metastable. There: One O lies between the sites, with 3 Si at 1.68 to 1.77 Å. One N lies on a 4-fold site of C, with 4 Si at 1.77 to 2.06 Å and 1 O at 2.23 Å. Those two atoms are 2.23 Å apart.", "No state of O_C–N_i(-1) was found, as each relaxation that ended had changed it into other defects or distorted the whole cell.", "In r²SCAN, at some Fermi levels, the atoms of N_i are lower as another defect of charge +3, which isn't counted. There: One N lies on a 4-fold site of C, with 4 Si at 1.82 to 1.93 Å. One C lies 0.66 Å from a 4-fold site of C, with 1 C at 1.26 Å and 2 Si at 1.88 Å. Those two atoms are 3.87 Å apart. Of the host's other atoms, these have drawn apart: Si–C from 1.88 to 2.61 Å and Si–C from 1.88 to 2.61 Å."]}, "run_times": ["search of many r²SCAN relaxations, four at a time, in the small cell, 9 runs (96 to 97 atoms): 762 to 1,687 s each on 16 vCPUs (AMD EPYC).", "r²SCAN relaxation, in the main cell, 32 runs: 28 to 112 s each on 8 vCPUs (AMD EPYC, Intel Xeon).", "HSE06 band edges, in the primitive cell (8 atoms): 8 s on 32 vCPUs (AMD EPYC).", "r²SCAN band edges, in the primitive cell, 2 runs (8 atoms): 6 to 10 s each on 32 vCPUs (AMD EPYC).", "HSE06 relaxation, in the main cell, 13 runs: 5 to 9 s each on one H100.", "r²SCAN single point, in the main cell on 2×2×2 k-points, 16 runs: 32 to 88 s each on 16 vCPUs (AMD EPYC, Intel Xeon).", "r²SCAN single point, in the main cell, 7 runs: 22 to 66 s each on 8 vCPUs (AMD EPYC, Intel Xeon).", "r²SCAN relaxation, in the large cell: 31 s on 32 vCPUs (AMD EPYC).", "r²SCAN relaxation, in the large cell, 3 runs: 4 to 6 s each on one H100."]}